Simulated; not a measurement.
{"formula": "CsCd4As3", "space_group": "R-3m", "property": "relaxed structure and formation energy", "method": {"name": "r²SCAN+rVV10", "program": "dft"}, "notes": ["A learned potential took the relaxation's first steps, and DFT finished it. No distortion of lower symmetry was looked for, except any that an order of spins or orbitals brings, so the crystal may be unstable against one.", "The hull is built from a list of measured and predicted phases of these elements, in the same method. Most of those were relaxed by a learned potential and then loosely by DFT, which in a few left the potential's cell as it was.", "A label such as Cd1 counts that element's sites, in the structure's order.", "The formation energy is relative to bcc Cs, hcp Cd and grey As."], "caution": "Some of these results are doubtful; see the notes after them.", "values": {"formation_energy_eV_per_atom": -0.34, "energy_above_hull_meV_per_atom": 16, "cohesive_energy_eV_per_atom": 2.25, "band_gap_eV": 0.0, "states_at_fermi_level_per_eV_per_atom": 0.013, "unenhanced_sommerfeld_coefficient_mJ_per_K2_per_mol_of_atoms": 0.03, "density_g_per_cm3": 6.05, "volume_Å3_per_atom": 27.71, "magnetic_order": "none", "dimensions_of_bonding": 3, "is_polar": false, "nearest_neighbours_Å": {"Cd–As": 2.65, "Cs–As": 3.65}, "neighbours": {"Cs": "6 As at 3.65 Å [CsAs₆ octahedron, angles 76 to 104°]", "Cd1": "4 As (1 at 2.65 and 3 at 2.83 Å) and 3 Cd at 3.30 Å [CdAs₄ tetrahedron, angles 105 to 114°]", "Cd2": "4 As (3 at 2.66 and 1 at 3.18 Å) and 3 Cd at 3.30 Å [CdAs₄ tetrahedron, uneven bonds, angles 103 to 115°]", "As1": "8 Cd (6 at 2.83 and 2 at 3.18 Å)", "As2": "4 Cd (1 at 2.65 and 3 at 2.66 Å) and 3 Cs at 3.65 Å"}, "lowest_mixture_of_other_formulas": [{"formula": "Cs2Cd5As4", "space_group": "Cmcm", "share_of_atoms": 0.688, "formation_energy_eV_per_atom": -0.433, "structure_is_by_analogy": true}, {"formula": "Cd3As2", "space_group": "I4_1/acd", "share_of_atoms": 0.312, "formation_energy_eV_per_atom": -0.152, "structure_is_from": "the Materials Project"}], "energy_above_that_mixture_meV_per_atom": 5}, "measured": ["Measured on CsCd4As3 (P4/mmm): volume 27.29 Å³/atom (200 K, diffraction)."], "structure": {"cell": {"a": 4.489, "c": 38.111}, "sites": [["Cs", "3a", 0, 0, 0], ["Cd", "6c", 0, 0, 0.1964], ["Cd", "6c", 0, 0, 0.4164], ["As", "3b", 0, 0, 0.5], ["As", "6c", 0, 0, 0.2659]], "relaxed_in": "r²SCAN+rVV10", "before_relaxation": {"source": "a calculated one from the Open Quantum Materials Database", "space_group": "R-3m", "cell": {"a": 4.543, "c": 37.923}, "sites": [["Cs", "3a", 0, 0, 0], ["Cd", "6c", 0, 0, 0.1964], ["Cd", "6c", 0, 0, 0.416], ["As", "3b", 0, 0, 0.5], ["As", "6c", 0, 0, 0.2669]]}}, "notes_on_the_results": {"notes": ["The states at the Fermi level are averaged over about 0.1 eV. The mesh of k-points doesn't resolve so few, so they and the Sommerfeld coefficient are only rough.", "Through its 4 As, Cd1 shares edges with 6 Cd, and corners with 12 Cd (Cd–As–Cd 105 to 180°). Through its 4 As, Cd2 shares edges with 3 Cd, and corners with 10 Cd (Cd–As–Cd 114 to 180°). That count leaves out Cs.", "The crystal lies 16 meV per atom above another structure of this formula, a measured one (COD 4326065) in space group P4/mmm. That structure has a formation energy of −0.357 eV per atom and 27.3 Å³ per atom, and is listed with 8 atoms in its primitive cell. On its own mesh of k-points, that structure's gap is 0.6 eV in r²SCAN+rVV10 (a full calculation, which looks between those k-points, may find it up to 1 eV narrower, or closed).", "The relaxed crystal is itself among the listed phases, one built by analogy with a form of RbCd₄As₃.", "No lower state came from starting with parallel spins.", "Any gap is under 0.05 eV, as the valence and conduction bands touch or nearly do.", "Its bands, in r²SCAN+rVV10, touch or overlap only slightly, and that functional can close a real gap."], "on_the_method": {"known_error": "On compounds with a large volume per atom in our tests, it missed measured formation enthalpies by 0.06 eV per atom and volumes by 1.7% on average. Its competing phases and elements may have used any of our builds. Put on one zero, their energies agreed within 0.13 meV per atom in nine of ten, but about one magnetic run in fifty ended in another state."}}, "run_times": {"relaxation_and_ground_state": ["The learned potential PET-MAD, first guess at the structure, which DFT may not use (8 atoms): 12 s on 4 vCPUs (AMD EPYC).", "r²SCAN+rVV10 single point, 5 runs (8 atoms): from 11 s (49 k-points, spin-polarised) to 20 s (432 k-points) on 4 vCPUs (Intel Xeon), summing to 79 s.", "r²SCAN+rVV10 relaxation (8 atoms, 169 k-points, 6 steps): 18 s on 16 vCPUs (Intel Xeon).", "r²SCAN+rVV10 single point with band energies, 2 runs (8 atoms, 196 k-points): 15 s (bands at 111 k-points) and 30 s (bands at 438 k-points) on 16 vCPUs (Intel Xeon).", "r²SCAN+rVV10 single point with band energies, 2 runs (8 atoms, 196 k-points): 15 s (bands at 6 k-points) and 23 s (bands at 14 k-points) on 4 vCPUs (Intel Xeon).", "Together these used 25 vCPU-minutes."]}}